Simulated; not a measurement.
{"formula": "NaCeMgCl6", "space_group": "P-31c", "property": "band gap", "method": {"name": "HSE06, without phonons or spin–orbit coupling", "program": "dft", "known_error": "We have no test on such magnets, and in our tests on 44 magnetic insulators of 3d metals HSE06 missed the measured gap by 0.7 eV on average."}, "notes": ["The remaining notes are on the crystal's structure and ground state.", "r²SCAN+U can choose the wrong magnetic order, or give one to a crystal that really has none."], "caution": "The crystal's structure or ground state is in some doubt; see the notes after the results.", "values": {"band_gap_eV": 4.86, "gap_type": "direct", "valence_top_at": "M", "conduction_bottom_at": "M", "least_direct_gap_eV": 4.86, "sizes_of_the_largest_moments_within_atomic_spheres_μB": {"Ce": 0.98}}, "structure": {"cell": {"a": 6.797, "c": 12.138}, "sites": [["Na", "2b", 0, 0, 0], ["Ce", "2c", "1/3", "2/3", 0.25], ["Mg", "2d", "2/3", "1/3", 0.25], ["Cl", "12i", 0.0289, 0.3651, 0.6304]], "relaxed_in": "r²SCAN+U (U = 1 eV on Ce)", "starting_structure": "a calculated one from the Alexandria database"}, "ground_state": {"method": "r²SCAN+U", "program": "dft", "energy_above_hull_meV_per_atom": 41, "band_gap_eV": 2.16, "magnetic_order": "ferromagnetic", "kind_of_order_is_decided_in_this_method": false}, "notes_on_the_results": {"notes": ["Both edges belong to the majority spin.", "The remaining notes are on the crystal's structure and ground state.", "The magnetic order is undecided, since the lowest states are too close to rank with confidence."]}, "run_times": {"this_property": ["HSE06 single point with band energies (18 atoms, 18 k-points, bands at 2 k-points, spin-polarised): 84 s on 16 vCPUs (AMD EPYC)."]}}